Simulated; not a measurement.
{"formula": "CuSb3(PO4)6", "space_group": "R3", "property": "Bader charges", "method": {"name": "r²SCAN, with Bader's analysis of the density", "program": "our DFT code", "known_error": "In our tests on over 100 crystals, our DFT code's and VASP's mean charges of an element differed by 0.01 e in the median, and by about 0.3 e at most, in perchlorates, where our DFT code's match a calculation with all the electrons."}, "notes": ["Sites are numbered by element in the order of the structure's list, and are given only where an element's atoms differ by 0.05 e or more.", "A Bader charge is not an oxidation state: in a salt it's usually smaller, and in an alloy it also counts how the atoms share the space.", "Our own script averages the atoms' charges, and gives any maximum of the density on a bond between two like atoms of a non-metal or metalloid to those atoms.", "The values leave out spin–orbit coupling.", "The remaining notes are on the crystal's structure and ground state.", "r²SCAN can choose the wrong magnetic order, or give one to a crystal that really has none."], "caution": "The crystal's structure or ground state is in some doubt; see the notes after the results.", "structure": {"cell": {"a": 8.249, "c": 22.211}, "sites": [["Cu", "3a", 0, 0, 0.0042], ["Sb", "3a", 0, 0, 0.213], ["Sb", "3a", 0, 0, 0.498], ["Sb", "3a", 0, 0, 0.7059], ["P", "9b", 0.0036, 0.2839, 0.1026], ["P", "9b", 0.0052, 0.7126, 0.6065], ["O", "9b", 0.0849, 0.2223, 0.7563], ["O", "9b", 0.0005, 0.8019, 0.5456], ["O", "9b", -0.0335, 0.7989, 0.2668], ["O", "9b", 0.0887, 0.2221, 0.0544], ["O", "9b", 0.1439, 0.4616, 0.8309], ["O", "9b", 0.1963, 0.7526, 0.322], ["O", "9b", 0.1311, 0.4969, 0.1114], ["O", "9b", 0.2011, 0.7589, 0.6198]], "relaxed_in": "r²SCAN", "starting_structure": "a calculated one from the Materials Project"}, "values": {"mean_charges_e": {"Cu": 1.67, "Sb": 3.3, "P": 3.91, "O": -1.46}, "charges_of_unlike_sites_e": {"O1": -1.46, "O2": -1.49, "O3": -1.45, "O4": -1.43, "O5": -1.48, "O6": -1.47, "O7": -1.45, "O8": -1.44}, "mean_basin_volumes_Å3": {"Cu": 7.3, "Sb": 8.4, "P": 2.8, "O": 15.5}}, "ground_state": {"method": "r²SCAN", "program": "our DFT code", "energy_above_hull_meV_per_atom": 0, "magnetic_order": "ferromagnetic", "kind_of_order_is_decided_in_this_method": false}, "notes_on_the_results": {"notes": ["The basins leave out 4% of the cell, where the density is under 0.001 electrons per bohr³.", "The remaining notes are on the crystal's structure and ground state.", "The crystal's relaxation moved far from the starting structure.", "Learned potentials relaxed some other structures of this formula and put them higher, and DFT didn't calculate them, so one may still be lower.", "The magnetic order is undecided, since the lowest states are too close to rank with confidence. The spins lie 8.2 Å or more apart and hardly couple, so they would be paramagnetic at all but the lowest temperatures.", "Without a U, the gap in r²SCAN of a compound with moments on an open d shell can be several times too narrow."]}, "run_times": {"this_property": ["Our DFT code, r²SCAN single point with Bader charges (34 atoms, 128 k-points, spin-polarised): 69 s on 16 vCPUs (AMD EPYC)."]}}